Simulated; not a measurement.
{"formula": "PdTiO4", "space_group": "I4_1md", "property": "point defect", "of": {"defect": "interstitial Pd"}, "method": {"name": "r²SCAN supercell at one k-point, searched from several starting structures in PBEsol, relaxed in VASP, given its energies by single points in our DFT code, corrected for its size, and set against HSE06's band edges", "program": "VASP 6.6.1 for the supercells' structures, with our DFT code for their energies, our DFT code for the band edges and the permittivity, and pydefect 0.10.1 for the correction", "known_error": "This sort of defect wasn't checked systematically, but donors' levels deeper than 0.1 eV were 0.4 eV from measured ones on average, and anion vacancies' 0.6 eV; formation energies were 0.5 eV off for Schottky and Frenkel pairs, nearly all in halides, and a like calculation of neutral oxygen vacancies was 0.8 eV off. All those tests but the oxygen vacancies' had VASP's energies for the supercells, and not our DFT code's. The cells weren't relaxed again in our DFT code, which would usually change the energies only slightly. A capture's relaxation and emission peak are more sensitive to that."}, "notes": ["Charges from +4 to +2 were calculated, in a supercell of 96 atoms whose images lie 11.0 Å apart. There, at one mean-value k-point, away from Γ, VASP relaxed nine defect structures with PBEsol, and then, with r²SCAN, the best at each charge that the defect held. A relaxation stops, often at its first step in the second functional, once it is predicted to gain under 4 meV more in the first or 8 meV in the second, and that gain is counted. One that runs out of steps may have up to 50 meV left. The size correction (after Kumagai and Oba) uses a static permittivity of 30 to 51 by axis.", "By these energies the crystal can't form from O₂ at 1000 K and 1 bar (−1.10 eV for O), so, of the growths that its competing phases allow, the one that needs the least of that gas is taken, whether or not it is the best. These energies put the crystal 27 meV per atom above its competing phases of other formulas, which is within the functional's error, so it is taken as level with them, which narrows the chemical potentials' range or fixes them. From its element at 0 K, whatever else that would form, it costs 1.06 eV less."], "caution": "Some of these results are doubtful; see the notes after them.", "structure": {"cell": {"a": 6.477, "c": 6.044}, "sites": [["Pd", "4a", 0, 0, 0], ["Ti", "4a", 0, 0, 0.4919], ["O", "8b", 0, 0.305, 0.5038], ["O", "8b", 0, 0.306, 0.99]], "relaxed_in": "r²SCAN", "starting_structure": "a calculated one from the Alexandria database"}, "values": {"host_band_gap_eV": 2.16, "stable_charges": [4, 3, 2], "further_charges_may_be_stable": true, "transition_levels": [{"charges": "+4/+3", "above_valence_band_eV": 1.48, "below_conduction_band_eV": 0.67}, {"charges": "+3/+2", "above_valence_band_eV": null, "below_conduction_band_eV": null}], "formation_energy_with_fermi_level_at_valence_band_top_eV": {"+4": -3.04, "+3": -1.56, "+2": null}, "formation_energy_with_fermi_level_in_mid_gap_eV": null, "growth_for_these_energies": {"chemical_potentials_from_elements_at_0_K_eV": {"Pd": -1.06}, "in_equilibrium_with": ["the phases into which the crystal would decompose, in its place", "solid PdO₂ (structure by analogy)", "solid Pd₂O₃ from OQMD"]}, "unpaired_electrons": {"+4": 0, "+3": 1}, "capture_of_a_carrier": {"charge_before": 3, "captures": "hole", "zero_phonon_line_eV": 1.48, "relaxation_energy_eV": 0.46, "mean_phonon_energy_meV": 52, "huang_rhys_factor": 8.8, "classical_barrier_to_nonradiative_capture_eV": 0.58, "emission_peak_if_radiative_eV": 1.03, "emission_width_at_300_K_eV": 0.42}}, "ground_state": {"method": "r²SCAN", "program": "our DFT code", "energy_above_hull_meV_per_atom": 27, "magnetic_order": "none"}, "notes_on_the_results": {"notes": ["Aligned by the mean electrostatic potential, HSE06's valence-band top lies 0.95 eV below r²SCAN's, and its conduction-band bottom 0.40 eV above r²SCAN's, whose gap is 0.81 eV with the supercell's settings. Unless it is said below, a deep level stays put while those edges move, so its depth changes by that edge's shift.", "The formation energies and levels are from single points in our DFT code with r²SCAN, at the same k-point, on the structures that VASP relaxed: the perfect cell's and the defect's at charges of +4, +3 and +2, and also as the trapped electron distorts it. The elements' energies are our DFT code's too, as the chemical potentials are. The structures, the spins, the orbitals that decide which states count, the band masses and the relaxation that follows a capture are VASP's. So are r²SCAN's own gap and band edges above.", "The level (+3/+2) isn't given: a further electron may well be held like the one before it, but this method can't show how deeply. It isn't known whether the defect can turn negative.", "At a charge of +4, it has 6 O at 1.93 to 2.05 Å. At a charge of +3, with one unpaired electron and 41% of the atoms' spin on one Pd, it has 6 O at 1.93 to 2.16 Å.", "At a charge of +3 the defect can capture a hole from the valence-band top, which frees 1.48 eV. The atoms then move, by 1.3 amu^½ Å in mass-weighted distance, and give 0.46 eV to phonons, so the emission peaks at 1.03 eV. Of that relaxation, 0.19 eV is the correction for the cell's size, mostly for the ions' polarisation beyond it. The motion and its forces are only those within the cell. By the forces that set off that motion, the phonons' mean energy is 52 meV, and so the Huang–Rhys factor is 8.8. That makes the band 0.36 eV wide at half its height in the cold, and 0.42 eV at 300 K. The two states' parabolas cross 0.58 eV up, which is the classical barrier to capture without light. Any error in HSE06's gap passes into these energies. Stiff modes rule the phonons' mean energy, so the Huang–Rhys factor is a lower bound. This isn't the light of a transition within Pd's own d or f shells, which wasn't calculated. In our tests in GaN, this method's emission peaks were 0.15 to 0.9 eV too low.", "Where Pd has a partly filled d or f shell, its levels are less sure, since r²SCAN misplaces such a shell. Not every starting structure settled in the search for a distortion that traps an electron at a charge of +4, so a lower state at a charge of +3 may have been missed.", "These further numbers aren't settled. By r²SCAN's own states, at +4, +3 and +2, (+3/+2) lies 0.39 eV inside the conduction band. A carrier in a wide orbital is counted from its band edge there, and moves with it from r²SCAN to HSE06. The energy of so spread an electron depends on the cell. At its one k-point, the perfect crystal's lowest empty level lies 0.05 eV above the conduction-band bottom.", "Whether a charge more negative than +2 is stable isn't known, since that turns on an energy that this method can't give.", "These numbers aren't settled, and are only for information. With the Fermi level at the valence-band top, the formation energy came out at 0.54 eV or less at a charge of +2, 2.67 eV or less at +1 and 4.82 eV or less at 0. A bound isn't a run's energy, but that of the next charge with a weakly bound carrier added. In mid-gap the formation energy came out at 1.27 eV.", "With the Fermi level less than 0.76 eV above the valence-band top its energy is below zero, so it would form until it had pushed the Fermi level back.", "No charge more positive than +4 was calculated, though it may reach one, so a level may be missing, and the formation energy too high. Each charge's spin was chosen at a k-point that splits degenerate levels, and in PBEsol unless another came close there, so a higher one may be the true one. Only its likeliest places were calculated, so a lower one may have been missed. Only the nearest neighbours are listed, so longer bonds may be left out.", "The remaining notes are on the crystal's structure and ground state.", "In our tests on compounds of Rh, Ir, Pd, Pt or Au with oxygen or a halogen, so narrow a gap in r²SCAN was typically 45 to 65% narrower than HSE06's, which may itself be too wide."]}, "run_times": {"this_property": ["Our DFT code, r²SCAN single point (12 atoms, 72 k-points): 9 s on 4 vCPUs (Intel Xeon).", "Our DFT code, HSE06 single point with band energies (12 atoms, 5×5×5 k-mesh, bands at 5 k-points): 54 s on 16 vCPUs (Intel Xeon).", "Our DFT code, r²SCAN single point with band energies (12 atoms, 192 k-points, bands at 4 k-points): 11 s on 4 vCPUs (Intel Xeon).", "Our DFT code, r²SCAN DFPT Γ-point phonons, permittivity and Born charges with their ground state (12 atoms, 192 k-points, further k-points of its own for the field's response): 56 s on 16 vCPUs (Intel Xeon).", "pydefect, finite-size charge corrections, 20 runs: 2 to 4 s each on 4 vCPUs, summing to 45 s.", "Our DFT code, r²SCAN single point, 5 runs (1 k-point): from 1.7 min (97 atoms, charged cell) to 3.7 min (97 atoms, spin-polarised, charged cell) on 4 vCPUs (Intel Xeon), summing to 11 min.", "Our DFT code, r²SCAN single point with band energies (12 atoms, 192 k-points, bands at 18 k-points): 27 s on 4 vCPUs (Intel Xeon).", "Its runs, timed or not, include those on the perfect crystal, and any on an element, but not those behind its hull of competing phases."]}}